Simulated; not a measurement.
{"formula": "LaAg5Se4", "space_group": "Immm", "property": "plasma frequency and Fermi velocity", "method": {"name": "r²SCAN", "program": "The DFT code and BoltzTraP2 26.3.1", "known_error": "In our tests on 28 metals, its plasma frequencies missed the measured ones by 13% in the median and were mostly too high, most of all in the magnets Fe and FeSn, at 1.7 and 2.6 times the measured."}, "notes": ["The remaining notes are on the crystal's structure and ground state.", "r²SCAN puts Cu's and Ag's filled d levels too high, so such a compound's gap is typically 0.6 to 1.1 eV too narrow, and can close."], "caution": "Some of these results are doubtful; see the notes after them.", "values": {"plasma_frequency_eV": null, "rms_fermi_velocity_1e5_m_per_s": null, "resistivity_times_mean_free_path_1e-16_ohm_m2": null}, "structure": {"cell": {"a": 4.337, "b": 7.828, "c": 14.386}, "sites": [["Ag", "2a", 0, 0, 0], ["Ag", "8l", 0, 0.2132, 0.3174], ["La", "2d", 0.5, 0, 0.5], ["Se", "4h", 0, 0.271, 0.5], ["Se", "4j", 0.5, 0, 0.2866]], "relaxed_in": "r²SCAN", "starting_structure": "a calculated one from the Alexandria database"}, "ground_state": {"method": "r²SCAN", "program": "dft", "energy_above_hull_meV_per_atom": 52, "magnetic_order": "none"}, "notes_on_the_results": {"notes": ["BoltzTraP2 interpolated the bands from 15415 irreducible k-points. The sums over the Fermi surface are at 300 K, without spin–orbit coupling. The plasma frequency is Drude's, unscreened. All electrons are taken to have one mean free path λ, which isn't calculated. Correlations that make electrons heavier are left out. The figures below failed a check, so they are only a guide, and aren't given as values.", "The plasma frequency is 0.30 eV along a, 0.13 along b and 0.11 along c, with a root mean square of 0.20. The root-mean-square velocity is 4.55 × 10⁵ m/s. On their own k-mesh, these sums have 0.002 states per eV and atom at the Fermi level.", "The resistivity times λ is 3200 × 10⁻¹⁶ Ω m² along a, 12000 along b and 20000 along c, with a harmonic mean of 6700. A product of over 999 isn't given as a value, since it is only rough, and the k-mesh's noise can make it far too low.", "With under 0.02 states per eV and atom at the Fermi level the sums are unsure, since the k-meshes may miss or misjudge such small pockets of carriers. The valence and conduction bands overlap by next to nothing, if at all, so the number of carriers depends strongly on the temperature.", "A plasma frequency under 0.2 eV may be mostly the k-mesh's noise."]}, "run_times": {"this_property": ["r²SCAN single point with band energies, 32 runs (10 atoms, 192 k-points): from 10 s (bands at 60 k-points) to 66 s (bands at 1,185 k-points) on 16 vCPUs (AMD EPYC), summing to 21 min.", "BoltzTraP2, band interpolation and Boltzmann transport, 5 runs (10 atoms, 3 bands): from 2 s (60 irreducible k-points) to 44 s (2,615 irreducible k-points) on 4 vCPUs (AMD EPYC), summing to 57 s.", "BoltzTraP2, band interpolation and Boltzmann transport, 2 runs (10 atoms, 3 bands): 1.9 min (7,069 irreducible k-points) and 16 min (15,415 irreducible k-points) on 32 vCPUs.", "Together these used 15 vCPU-hours."]}}